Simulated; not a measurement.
{"formula": "FeRu4Ir7", "space_group": "P-1", "property": "magnetic ground state among collinear orders", "method": {"name": "r²SCAN", "program": "dft", "known_error": "On metals of V to Ni other than oxides and halides in our tests, it told rightly whether a magnet has a net moment or is an antiferromagnet in 82 of 96, made strong magnets' net moments 14% too large on average, and gave moments to 13 of 22 that have no magnetic order. Its competing phases and elements may have used any of our builds. Put on one zero, their energies agreed within 0.13 meV per atom in nine of ten, but about one magnetic run in fifty ended in another state."}, "notes": ["The moments are spins alone, and a site's is that within a sphere whose radius is about 0.4 of its atom's shortest bond.", "A label such as Ru1 counts that element's sites, in the structure's order.", "The values with spin–orbit coupling rest on a further run, with no atom moved and the spins started along c. All the others leave it out.", "r²SCAN puts the magnetic metals Cr, Fe and Co too low in energy beside many of their compounds, so one that has been made can seem unstable, most of all where that element is among its competing phases.", "Plain r²SCAN's moments in the antiferromagnetic metals that we tested were about right where the measured ones are large, but 1 to 2 μB too high where those are about 2 μB or less. Plain r²SCAN also gives moments, small or large, to many metals that have no magnetic order."], "caution": "Some of these results are doubtful; see the notes after them.", "structure": {"cell": {"a": 4.662, "b": 5.39, "c": 7.129, "alpha": 100.84, "beta": 109.01, "gamma": 90.07}, "sites": [["Fe", "1a", 0, 0, 0], ["Ru", "2i", -0.0009, 0.8334, 0.3344], ["Ru", "2i", 0.5004, 0.4166, 0.6665], ["Ir", "1c", 0, 0.5, 0], ["Ir", "2i", 0.0024, 0.3332, 0.3368], ["Ir", "2i", 0.4967, 0.2499, 0.999], ["Ir", "2i", 0.5006, 0.0828, 0.3342]], "relaxed_in": "r²SCAN", "starting_structure": "a calculated one from the Alexandria database"}, "values": {"magnetic_order": "antiferromagnetic", "kind_of_order_is_decided_in_this_method": true, "net_moment_μB_per_formula_unit": 0.0, "site_moments_μB": {"Fe": [3.15, -3.15], "Ru1": [0.03, -0.03], "Ir4": [0.04, -0.04]}, "with_spin_orbit": {"sizes_of_spin_moments_μB": {"Fe": 3.14}}, "without_it_on_the_same_k_points": {"sizes_of_spin_moments_μB": {"Fe": 3.15}}, "list_of_orders": [{"order": "the ground state's order (spins opposed in none of the Fe–Fe pairs at 4.66 Å, all at 5.40 Å and all at 7.13 Å)", "energy_meV_per_magnetic_atom": -55}, {"order": "spins opposed in all of the Fe–Fe pairs at 4.66 Å, all at 5.40 Å and 1/4 at 7.13 Å", "energy_meV_per_magnetic_atom": -47}, {"order": "spins opposed in none of the Fe–Fe pairs at 4.66 Å, all at 5.40 Å and half at 7.13 Å", "energy_meV_per_magnetic_atom": -25}, {"order": "spins opposed in all of the Fe–Fe pairs at 4.66 Å, none at 5.40 Å and 3/4 at 7.13 Å", "energy_meV_per_magnetic_atom": -6.5}, {"order": "parallel spins", "energy_meV_per_magnetic_atom": 0}]}, "ground_state": {"method": "r²SCAN", "program": "dft", "energy_above_hull_meV_per_atom": 36}, "notes_on_the_results": {"notes": ["By their coarse meshes of k-points, the list's energies can be several meV off.", "Spins are parallel out to 4.66 Å, and opposed in all of the Fe–Fe pairs at 5.39 Å and in all at 7.13 Å. The spins form alternating (0 1 −1) layers, 4.6 Å apart.", "This is the lowest state found from nine collinear starts. The list's distances and energies, per Fe, are from rougher runs with fewer k-points, on the structure relaxed from parallel spins. With the two compared states relaxed and with the full k-points, this state lies 57 meV per Fe below parallel spins. The list leaves out further states, from −21 up."]}}